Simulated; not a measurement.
{"formula": "LiGaSe2", "space_group": "Pna2_1", "property": "relaxed structure and ground state", "method": {"name": "rVV10", "program": "VASP 6.6.1", "in_general": "The crystal is relaxed with density functional theory in VASP, a plane-wave PAW code, using rVV10, a nonlocal van der Waals functional, with spin. DFT starts from a learned potential's guess (PET-MAD or PET-OMat) where that lies near the starting structure, and from the starting structure too where the guess goes far. A few collinear magnetic orders are tried wherever a moment survives, and the relaxation keeps the starting symmetry unless such an order lowers it. All this is at 0 K, for perfectly ordered crystals, without zero-point energy, spin–orbit coupling or a Hubbard U. VASP gives the energies, forces and stresses, and our own optimiser moves the atoms and the cell, with the stress corrected for the finite cutoff."}, "structure": {"cell": {"a": 6.971, "b": 8.301, "c": 6.671}, "sites": [["Li", "4a", 0.0882, 0.1222, 0], ["Ga", "4a", 0.0755, 0.626, 0.0025], ["Se", "4a", 0.0703, 0.6222, 0.373], ["Se", "4a", 0.0897, 0.1302, 0.3819]], "relaxed_in": "rVV10", "starting_structure": "a measured one from the Crystallography Open Database", "before_relaxation": {"space_group": "Pna2_1", "cell": {"a": 6.832, "b": 8.237, "c": 6.535}, "sites": [["Li", "4a", 0.09, 0.122, 0], ["Ga", "4a", 0.073, 0.6259, 0.0049], ["Se", "4a", 0.0661, 0.6186, 0.3727], ["Se", "4a", 0.0936, 0.1348, 0.3884]]}}, "values": {"volume_Å3_per_atom": 24.13, "density_g_per_cm3": 4.04, "formation_energy_eV_per_atom": -0.891, "band_gap_eV": 1.77, "least_direct_gap_eV": 1.77, "magnetic_order": "none"}, "measured": ["Measured at an unlisted temperature: a = 6.832 Å, b = 8.237 Å and c = 6.535 Å (Isaenko et al., Crystal Research and Technology 38, 379, 2003; COD 1531591). The relaxed volume is 5.0% larger. In the measured cell, the relaxed fractional coordinates put every atom within 0.06 Å of its measured place."], "notes_on_the_results": {"notes": ["Relaxed LiGaSe₂: space group Pna2_1, 16 atoms in the primitive cell, 24.13 Å³ per atom, 4.04 g/cm³", "Neighbours: Li has 4 Se at 2.53 to 2.56 Å [LiSe₄ tetrahedron]. Ga has 4 Se (1 at 2.45, 1 at 2.46 and 2 at 2.47 Å) [GaSe₄ tetrahedron]. Se1 has 2 Ga at 2.45 and 2.47 Å and 2 Li at 2.53 and 2.54 Å. Se2 has 2 Ga at 2.46 and 2.47 Å and 2 Li at 2.55 and 2.56 Å. The shortest Li–Ga distance is 3.97 Å.", "Formation energy: −0.891 eV per atom, from bcc Li (space group Im-3m), α-Ga (space group Cmce) and trigonal Se (space group P3_121).", "Magnetism: no moments survive from a start with parallel spins.", "Band gap (rVV10): 1.77 eV, direct, at Γ."]}, "run_times": {"this_calculation": ["VASP, rVV10 single point, 2 runs (16 atoms): 38 s (3×3×3 k-mesh, spin-polarised, light settings) and 53 s (54 k-points) on 32 vCPUs (AMD EPYC).", "The learned potential PET-OMat, finite-difference Hessian to precondition DFT's relaxation (16 atoms): 11 s on 4 vCPUs (AMD EPYC).", "VASP, rVV10 relaxation (16 atoms, 3×3×3 k-mesh, 3 steps): 63 s on 32 vCPUs (AMD EPYC).", "VASP, rVV10 single point with band energies (16 atoms, 36 k-points, bands at 77 k-points): 1.9 min on 32 vCPUs (AMD EPYC).", "Together these used 2.4 vCPU-hours."]}}